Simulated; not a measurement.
{"formula": "TlInTe2", "space_group": "I4/mcm", "property": "core-level shift in X-ray photoemission", "of": {"line": "Te 3d", "reference": "NiTe₂, in space group 164"}, "method": {"name": "r²SCAN without spin–orbit coupling, with a core electron taken out of one atom in a supercell of 32 atoms, and the valence electrons relaxed (ΔSCF). Our own script subtracts the reference crystal's result", "program": "VASP 6.6.1, with our DFT code and pydefect 0.10.1 for a charged supercell's images", "known_error": "In our tests on 31 lines of mostly covalent crystals with a gap and no oxygen or halogen, it missed the measured shifts by 0.3 eV on average, usually too high, and by about 0.9 in diamond, AlN and ZnS, while in ionic oxides most shifts were about 1 eV too high."}, "notes": ["The hole leaves the supercell charged. The screening part includes a correction of +0.18 eV for its periodic images, with the electrons' permittivity of 10.8 to 12.1 that our DFT code gives in r²SCAN.", "Counted from the valence band's top, as the known error's measurements of such crystals are too, a shift tells as much of that top as of the atom's charge. Counted from the Fermi level, as most spectra are, the line would lie higher by up to that top's real distance from the conduction band. The top is r²SCAN's, whose error differs between kinds of state, so a small shift between two crystals with unlike tops may be the functional's.", "If the valence band's top is mainly of the p states of Te, spin–orbit coupling would raise it, and the shift with it, by tenths of an eV.", "A positive shift is a higher binding energy than the reference's. The initial-state part is from the level's depth in the ground state, and the screening part is positive where the hole is screened less well than in the reference. Satellites, vibrations and surfaces are left out.", "The level's depth is from the crystal's own cell, and the screening part from two runs of the supercell with the same settings, with the hole and without. There the hole's atom is a species of its own, and the others may have softer PAW files.", "The reference was calculated at its measured structure.", "The remaining notes are on the crystal's structure and ground state.", "Without spin–orbit coupling, a narrow gap in r²SCAN+rVV10 of a compound of Sb, Te, Hg or Tl can be too wide as well as too narrow."], "values": {"binding_energy_from_the_valence_band_top_eV": 572.14, "binding_energy_shift_eV": -0.48, "initial_state_part_eV": -1.18, "screening_part_eV": 0.7, "counted_from": "the valence band's top", "reference_counted_from": "the Fermi level"}, "structure": {"cell": {"a": 8.524, "c": 7.22}, "sites": [["Tl", "4a", 0, 0, 0.25], ["In", "4b", 0, 0.5, 0.25], ["Te", "8h", 0.1803, 0.6803, 0]], "relaxed_in": "r²SCAN+rVV10", "starting_structure": "a measured one from the Crystallography Open Database"}, "ground_state": {"method": "r²SCAN+rVV10", "program": "our DFT code", "energy_above_hull_meV_per_atom": 0, "magnetic_order": "none"}, "run_times": {"this_property": ["Our DFT code, r²SCAN DFPT permittivity and Born charges with their ground state (8 atoms, 5×5×5 k-mesh, 8×8×8 k-mesh for the density and further k-points of its own for the field's response): 43 s on 16 vCPUs (AMD EPYC).", "pydefect, image-charge correction: 3 s on 4 vCPUs (Intel Xeon).", "Its runs, timed or not, include those on its reference."]}}